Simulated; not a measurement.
{"formula": "Pb2SnCl8", "space_group": "C2/m", "property": "band gap", "method": {"name": "HSE06, without phonons or spin–orbit coupling, but for the values that name the coupling", "program": "dft", "known_error": "In our tests on 150 semiconductors to which it gave 1 to 4 eV, HSE06 missed the measured gap by 0.3 eV on average, and was up to about 1 eV too narrow in ionic ones."}, "notes": ["HSE06's band edges were sought on its k-mesh, at points where the ground state's bands lie at or near their edges, and where its own levels pointed to a narrower gap. So a place that symmetry doesn't fix is usually taken from those bands, and is only rough.", "The change that spin–orbit coupling makes to the gap is from HSE06 made self-consistent with it.", "In our tests on five halides of Tl or Pb, HSE06's gap with the coupling was 0.4 to 1.0 eV narrower than the measured one.", "Coordinates of k are in the reciprocal axes of the conventional cell."], "caution": "The crystal's structure or ground state is in some doubt; see the notes after the results.", "structure": {"cell": {"a": 12.024, "b": 9.133, "c": 5.9, "beta": 109.42}, "sites": [["Pb", "4i", 0.3527, 0, 0.6506], ["Sn", "2a", 0, 0, 0], ["Cl", "4i", 0.1179, 0, 0.7483], ["Cl", "4i", 0.4076, 0, 0.1904], ["Cl", "8j", 0.1363, 0.1866, 0.255]], "relaxed_in": "r²SCAN+rVV10", "starting_structure": "a calculated one from the Alexandria database"}, "values": {"band_gap_eV": 3.45, "gap_type": "direct", "valence_top_at": "near k = (0.03, 0.55, 0.48)", "conduction_bottom_at": "near k = (0.03, 0.55, 0.48)", "least_direct_gap_eV": 3.45, "band_gap_with_spin_orbit_eV": 3.32, "least_direct_gap_with_spin_orbit_eV": 3.32}, "ground_state": {"method": "r²SCAN+rVV10", "program": "dft", "energy_above_hull_meV_per_atom": 32, "band_gap_eV": 2.75, "band_gap_with_spin_orbit_eV": 2.65, "magnetic_order": "none"}, "notes_on_the_results": {"notes": ["The remaining notes are on the crystal's structure and ground state.", "The crystal's strongest bonds, judged by their lengths, formed layers before its relaxation, and now form a three-dimensional network."]}, "run_times": {"this_property": ["HSE06 single point with band energies, 2 runs (11 atoms): 7 s (12 k-points, bands at 3 k-points) and 22 s (36 k-points, bands at 6 k-points) on 16 vCPUs.", "HSE06+SOC single point with band energies (11 atoms, 12 k-points, bands at 3 k-points): 64 s on 16 vCPUs (Intel Xeon).", "Together these used 25 vCPU-minutes."]}}